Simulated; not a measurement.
{"formula": "Ce3InC", "space_group": "Pm-3m", "property": "relaxed structure and formation energy", "method": {"name": "r²SCAN", "program": "dft", "known_error": "On alloys and other crystals with few anions or none in our tests, it missed measured formation enthalpies by 0.05 eV per atom and volumes by 1.5% on average."}, "notes": ["A learned potential took the relaxation's first steps, and DFT finished it. No distortion of lower symmetry was looked for, except any that an order of spins or orbitals brings, so the crystal may be unstable against one.", "The hull is built from a list of measured and predicted phases of these elements, in the same method. Most of those were relaxed by a learned potential and then loosely by DFT, which in a few left the potential's cell as it was.", "The states at the Fermi level are averaged over about 0.1 eV.", "r²SCAN leaves the 4f electron of trivalent Ce at the Fermi level, which can make an insulator a metal. A partly filled 4f shell has several states in r²SCAN, and a calculation can end in one that is up to 0.1 eV per atom above the lowest.", "r²SCAN can give a metal moments that are too large, or that the real one lacks, and can choose the wrong order.", "The moment on Ce is the spin alone, without the orbital moment, which opposes the spin and is usually larger."], "caution": "Some of these results are doubtful; see the notes after them.", "values": {"formation_energy_eV_per_atom": -0.477, "energy_above_hull_meV_per_atom": 0, "cohesive_energy_eV_per_atom": 4.86, "band_gap_eV": 0.0, "states_at_fermi_level_per_eV_per_atom": 0.96, "unenhanced_sommerfeld_coefficient_mJ_per_K2_per_mol_of_atoms": 2.26, "density_g_per_cm3": 7.08, "volume_Å3_per_atom": 25.68, "magnetic_order": "ferromagnetic", "kind_of_order_is_decided_in_this_method": true, "net_moment_μB_per_formula_unit": 2.57, "dimensions_of_bonding": 3, "is_polar": false, "nearest_neighbours_Å": {"Ce–C": 2.52, "Ce–In": 3.57}, "neighbours": {"Ce": "2 C at 2.52 Å (180° apart), 8 Ce at 3.57 Å and 4 In at 3.57 Å", "In": "12 Ce at 3.57 Å [cuboctahedron]", "C": "6 Ce at 2.52 Å [CCe₆ octahedron]"}, "lowest_mixture_of_other_formulas": [{"formula": "Ce3In", "space_group": "Pm-3m", "share_of_atoms": 0.533, "formation_energy_eV_per_atom": -0.34, "structure_is_from": "the Materials Project"}, {"formula": "Ce2C3", "space_group": "I-43d", "share_of_atoms": 0.333, "formation_energy_eV_per_atom": -0.37, "structure_is_from": "the Materials Project"}, {"formula": "CeIn", "space_group": "Cmmm", "share_of_atoms": 0.133, "formation_energy_eV_per_atom": -0.544, "structure_is_by_analogy": true}], "energy_above_that_mixture_meV_per_atom": -100}, "measured": ["Measured at an unlisted temperature: a = 5.122 Å (Kirchner et al., Solid State Sciences 5, 1247, 2003; COD 1533895). The relaxed volume is 4.4% smaller.", "Measured: volume 26.87 Å³/atom (diffraction)."], "structure": {"cell": {"a": 5.045}, "sites": [["Ce", "3c", 0, 0.5, 0.5], ["In", "1a", 0, 0, 0], ["C", "1b", 0.5, 0.5, 0.5]], "relaxed_in": "r²SCAN", "before_relaxation": {"source": "a measured one from the Crystallography Open Database", "space_group": "Pm-3m", "cell": {"a": 5.122}, "sites": [["Ce", "3c", 0, 0.5, 0.5], ["In", "1a", 0, 0, 0], ["C", "1b", 0.5, 0.5, 0.5]]}}, "notes_on_the_results": {"notes": ["The formation energy is relative to fcc Ce, tetragonal In and graphite.", "Learned potentials relaxed some other structures of this formula and put them higher, and DFT didn't calculate them, so one may still be lower.", "The relaxed crystal is itself among the listed phases, one from the Materials Project, and the Materials Project or the COD lists a sample in its space group."]}, "run_times": {"relaxation_and_ground_state": ["r²SCAN single point, 10 runs: from 6 s (5 atoms, 5×5×5 k-mesh, spin-polarised) to 66 s (10 atoms, 216 k-points, spin-polarised, light settings) on 4 vCPUs (AMD EPYC), summing to 5.7 min.", "r²SCAN single point, 3 runs (spin-polarised): from 25 s (20 atoms, 108 k-points, light settings) to 2.3 min (10 atoms, 512 k-points) on 16 vCPUs (AMD EPYC), summing to 4.0 min.", "r²SCAN relaxation (5 atoms, 500 k-points, spin-polarised, 6 steps): 73 s on 4 vCPUs (AMD EPYC).", "r²SCAN relaxation, 2 runs (spin-polarised, 7 steps): 2.5 min (10 atoms, 144 k-points) and 2.9 min (20 atoms, 108 k-points) on 16 vCPUs (AMD EPYC).", "r²SCAN single point with band energies (5 atoms, 1,024 k-points, bands at 78 k-points, spin-polarised): 47 s on 4 vCPUs (AMD EPYC).", "Together these used 3.0 vCPU-hours."]}}